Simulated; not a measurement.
{"formula": "C20H28CuN10O8", "space_group": "P-1", "property": "refractive index and optical absorption", "method": {"name": "r²SCAN+rVV10 by independent particles, moved to HSE06's gap, without excitons, local fields, phonons or spin–orbit coupling", "program": "dft", "known_error": "We have no test on magnets, and in our tests on 54 other crystals with direct gaps over 1.2 eV, it missed the refractive index measured below the gap by 3% on average."}, "notes": ["In a magnet one shift for all transitions is crude, and those within an ion's own shell, which colour many such crystals, are missing. Local fields would lower the index and the absorption most for light polarised perpendicular to its chains.", "The onsets share the error of HSE06's gap. In our tests on nine magnetic oxides of copper, HSE06's gap was always wider than the measured one, by 1.4 eV on average.", "Coordinates of k are in the reciprocal axes of the conventional cell.", "The remaining notes are on the crystal's structure and ground state.", "Without a U, the gap in r²SCAN+rVV10 of a compound with moments on an open d shell can be several times too narrow.", "r²SCAN+rVV10 can choose the wrong magnetic order, or give one to a crystal that really has none."], "caution": "Some of these results are doubtful; see the notes after them.", "structure": {"cell": {"a": 8.407, "b": 8.717, "c": 10.203, "alpha": 83.81, "beta": 66.08, "gamma": 61.66}, "sites": [["Cu", "1a", 0, 0, 0], ["C", "2i", 0.0623, 0.0424, 0.691], ["C", "2i", 0.1083, 0.1399, 0.5823], ["C", "2i", 0.1087, 0.2286, 0.7766], ["C", "2i", 0.2062, 0.3762, 0.5539], ["C", "2i", 0.2809, 0.6192, 0.9046], ["C", "2i", 0.4182, 0.3163, 0.5287], ["C", "2i", 0.4011, 0.7353, 0.3276], ["C", "2i", 0.4385, 0.7706, 0.8524], ["C", "2i", 0.4225, 0.402, 0.1825], ["C", "2i", 0.4401, 0.6843, 0.1764], ["O", "2i", 0.1109, 0.3713, 0.085], ["O", "2i", 0.1439, 0.2208, 0.265], ["O", "2i", 0.1985, 0.0936, 0.0678], ["O", "2i", 0.4136, 0.3488, 0.6633], ["N", "2i", 0.062, 0.0999, 0.8115], ["N", "2i", 0.1369, 0.2571, 0.638], ["N", "2i", 0.1511, 0.2289, 0.1389], ["N", "2i", 0.254, 0.7817, 0.9079], ["N", "2i", 0.4752, 0.5044, 0.8511], ["H", "2i", 0.0242, 0.9401, 0.6924], ["H", "2i", 0.1217, 0.1395, 0.4727], ["H", "2i", 0.1235, 0.301, 0.8463], ["H", "2i", 0.1109, 0.5078, 0.6118], ["H", "2i", 0.1675, 0.5801, 0.9378], ["H", "2i", 0.1941, 0.3764, 0.4516], ["H", "2i", 0.2639, 0.4648, 0.2203], ["H", "2i", 0.3046, 0.7493, 0.1587], ["H", "2i", 0.2975, 0.6951, 0.4091], ["H", "2i", 0.3354, 0.8783, 0.344], ["H", "2i", 0.4574, 0.8854, 0.8468], ["H", "2i", 0.4541, 0.2769, 0.9011], ["H", "2i", 0.4794, 0.3891, 0.447], ["H", "2i", 0.5106, 0.1763, 0.4892]], "relaxed_in": "r²SCAN+rVV10", "starting_structure": "a measured one from the Crystallography Open Database"}, "values": {"refractive_index_at_long_wavelengths": 1.64, "electronic_permittivity": 2.7, "refractive_index_at_589_nm": 1.66, "refractive_index_at_589_nm_by_polarisation": {"at 27° from a": 1.6, "nearly perpendicular to the ab plane": 1.66, "at 4° from b": 1.73}, "birefringence_at_long_wavelengths": 0.125, "birefringence_at_589_nm": 0.132, "abbe_number": 48, "onset_of_direct_absorption_at_1_per_μm_eV": 5.75, "onset_above_band_gap_eV": 1.5, "onset_of_direct_absorption_at_10_per_μm_eV": 6.09, "direct_absorption_at_589_nm_per_μm": 0, "efficiency_of_an_ideal_solar_cell_0.5_μm_thick_by_direct_absorption_percent": 0.0}, "ground_state": {"method": "r²SCAN+rVV10", "program": "dft", "energy_above_hull_meV_per_atom": 336, "magnetic_order": "ferromagnetic", "kind_of_order_is_decided_in_this_method": false}, "notes_on_the_results": {"notes": ["Every transition is moved up by 1.93 eV, which makes the least direct gap 4.25 eV, as in HSE06. That is also its band gap.", "The transition across r²SCAN+rVV10's least direct gap, at the zone-boundary point k = (0.5, 0.5, 0.5), is forbidden or nearly so: its Kane energy 2|p|²/m is under 0.01 eV. The first transition at that point whose mean Kane energy is 1 eV or more lies 2.74 eV higher.", "Direct absorption that is under 1 per μm, but can still matter in a thick piece, begins at the least direct gap of 4.25 eV.", "Some polarisation reaches 1 per μm at 4.56 eV, but from 4.60 to 5.64 eV none does, and only at 5.91 eV do they all. The first polarisation lies at 46° from c and the last at 48° from a, 64° apart. In between, the strongest absorption falls back to 0.00 per μm, at 5.08 eV.", "Up to 11 eV, the mean ε₂, smoothed, has peaks of 0.49 at 6.1 eV and 4.2 at 7.6 eV.", "A weaker band lies below the main absorption, and the onset at 1 per μm may be either's.", "The remaining notes are on the crystal's structure and ground state.", "Its volume ends 6% smaller than in the measured structure from which it began. The calculation leaves out thermal and zero-point expansion.", "The magnetic order is undecided, since the lowest states are too close to rank with confidence. The spins lie 8.4 Å or more apart and hardly couple, so they would be paramagnetic at all but the lowest temperatures."]}, "run_times": {"this_property": ["HSE06 single point with band energies (67 atoms, 12 k-points, bands at 8 k-points, spin-polarised): 72 s on 32 vCPUs (AMD EPYC).", "r²SCAN+rVV10 single point with independent-particle optics, 2 runs (67 atoms, 80 k-points, spin-polarised): 3.4 min (1 k-point for the optics, 85 empty bands) and 28 min (152 empty bands) on 16 vCPUs (AMD EPYC).", "Together these used 9.0 vCPU-hours."]}}